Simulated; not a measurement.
{"material": "amorphous ZrO₂", "defect": "interstitial O", "method": "These results are calculated by density functional theory, in the hybrid HSE06 unless a key names another functional. The film is modelled by 6 periodic cells, with no surface, which were chosen from 12 for a low energy and a wide gap. First the learned potential PET-MAD-S 1.6 quenched them from the melt at about 70 K/ps, with springs to keep hot anions from pairing. r²SCAN then aged each by keeping whichever of over 100 local disturbances lowered it, and r²SCAN+rVV10 relaxed it to zero stress. Plain r²SCAN then relaxed its atoms once more. Each site is a random hollow of a cell. The film only relaxes about the defect, and isn't melted or annealed with it. The search can move the defect by a bond or more, and to another place at each charge. Our plane-wave PAW DFT code relaxed each charge at fixed volume and spin, first in r²SCAN (500 eV) from distorted starts and from the neighbouring charges' structures, and then in HSE06 (450 eV) from the best of those, at Γ. Spin–orbit coupling and zero-point motion are left out. Charged cells have Kumagai and Oba's correction, and vertical levels that of Gake et al., both in our own code, with the film's dielectric constants from perturbation theory in r²SCAN, at Γ in one to three of its cells.", "known_error": "In our tests, mostly on vacancies, H and main-group guests in oxides and nitrides, a site's thermodynamic level in HSE06 moved by 0.05 eV in VASP at the same structures (root mean square), by 0.2 in a cell four times as large, and by 0.2 with 60% more starts, which moved a mean of six sites by 0.1. Most hardly moved, and a few by 1 eV or more. Those starts moved HSE06's vertical levels by 0.4 eV, and formation energies in both HSE06 and r²SCAN by 0.2, apart from two sites in Si₃N₄. Where we compared them, HSE06's gaps of such cells lay from about 1.5 eV under measured ones (SiO₂ and AlN) to about 1 over (Nb₂O₅), so whether a level near an edge is in a real film's gap isn't settled.", "check_against_measurements": "In HSE06, eleven vertical levels in amorphous oxides were 0.9 eV from measured absorption, photoemission and detrapping energies (root mean square), which misses our bar of 0.6, though an absorption also has the attraction that these leave out. The error in a change was 1.2 eV, against 2.1 for predicting none. HSE06's thermodynamic levels in two silicate glasses failed against redox potentials in melts: under 80% of pairs were in order, and changes were worse than predicting none. A melt compensates each charge and these cells don't, and the errors follow the defect's charge, by about 1 eV for each unit.", "definitions": "A level is the Fermi level at which two relaxed charges are equal in energy, whatever barrier lies between them. A vertical level keeps the atoms of its first charge, and has no attraction between electron and hole. Each method's edges are its own highest filled and lowest empty levels of the same cell with nothing added. They can be tail states, and they and the film's own traps can lie on the miscoordinated atoms that a fast quench leaves. U is the level at which a charge gains an electron less that at which it loses one. It is given only at sites where every carrier is on or beside the defect, so its mean needn't be the difference of the mean levels. A carrier counts as spread if under about half of it lies in a sphere of 15 atoms' volume. So small a cell can't hold a shallow, hydrogen-like state. A state with no unpaired electron is spin-restricted. Each method has its own state of each charge, which is the lowest that it found, except that one with a spread carrier has to be 0.7 eV lower to count, and one with a carrier trapped elsewhere 0.5 eV. Charges that weren't tried can be lower, as the film itself can trap further carriers. A bond is any contact within 0.45 Å of the covalent radii's sum that no third atom bridges at over 80°. Formation energies have the Fermi level at the method's own valence edge, and exchange atoms with O₂ molecules. They leave out what the glass itself gained, where undoing the defect shows a gain. An atom's spin or share is that in its Voronoi cell.", "charges_tried": ["+1", "0", "−1", "−2"], "site": "3 of 6", "place_angstrom": [9.27, 9.27, 7.01], "the_host_cells_atoms_by_number_of_bonds_in_r2scan": {"O": {"2": 2, "3": 44, "4": 26}, "Zr": {"5": 1, "6": 14, "7": 17, "8": 4}}, "structure_before_relaxing_made_from_the_r2scan_host": {"lattice_angstrom": [[10.934, -0.122, 0.162], [-0.114, 11.28, 0.072], [0.161, 0.07, 10.862]], "positions_angstrom": {"O1": [3.13, 9.31, 3.2], "O2": [2.6, 5.38, 9.8], "O3": [5.47, 4.79, 5.38], "O4": [10.8, 6.61, 10.31], "O5": [4.55, 7.03, 3.26], "O6": [2.62, 10.76, 8.12], "O7": [4.6, 0.75, 9.43], "O8": [3.43, 4.46, 2.07], "O9": [6.38, 7.21, 7.99], "O10": [10.29, 1.44, 11.53], "O11": [7.09, 6.42, 3.68], "O12": [6.81, 1.28, 4.74], "O13": [9.45, -0.11, 6.65], "O14": [0.7, 9.49, 3.93], "O15": [7.52, 9.7, 7.96], "O16": [8.4, 7.69, 9.93], "O17": [2.09, 2.19, 8.44], "O18": [2.09, 0.56, 2.9], "O19": [9.95, 2.79, 7.47], "O20": [8.09, 10.7, 4.19], "O21": [4.83, 9.09, 8.9], "O22": [7.8, 10.85, 10.19], "O23": [1.36, 7.56, 6.01], "O24": [4.35, 2.72, 0.36], "O25": [3.5, 4.63, 7.32], "O26": [9.49, 7.07, 3.08], "O27": [10.01, 9.75, 10.71], "O28": [7.24, 2.45, 10.12], "O29": [2.85, 8.97, 0.73], "O30": [9.56, 6.37, 6.43], "O31": [8.59, 5.69, 1.14], "O32": [11.3, 3.45, 9.98], "O33": [6.01, 9.33, 2.89], "O34": [0.92, 5.54, 1.14], "O35": [10.4, 11.09, 2.65], "O36": [4.42, 11.37, 4.52], "O37": [10.81, 5.21, 4.39], "O38": [1.76, 3.09, 3.58], "O39": [4.76, 0.81, 1.92], "O40": [8.69, 3.93, 5.16], "O41": [4.44, 7.04, 6.27], "O42": [0.84, 10.7, 6.16], "O43": [-0.87, 3.77, 2.12], "O44": [10.79, 1.36, 4.8], "O45": [3.03, 5.32, 4.55], "O46": [4.48, 3.01, 3.83], "O47": [6.97, 3.86, 3.37], "O48": [7.43, 1.69, 7.17], "O49": [7.08, 4.29, 7.31], "O50": [3.61, 6.7, 0.73], "O51": [1.58, 7.08, 3.39], "O52": [0.49, 8.33, 1.2], "O53": [8.52, -2.15, 1.88], "O54": [2.6, 1.38, 5.91], "O55": [9.32, 8.7, 5.12], "O56": [7.27, 0.68, 1.59], "O57": [3.28, 9.25, 5.98], "O58": [-0.09, 0.63, 8.6], "O59": [2.0, -0.06, 10.96], "O60": [5.85, 5.12, 1.22], "O61": [8.75, 4.98, 9.45], "O62": [4.89, 2.57, 6.55], "O63": [2.16, 8.43, 9.18], "O64": [5.61, 5.13, 9.49], "O65": [1.75, 2.48, 11.95], "O66": [5.15, 10.12, 0.27], "O67": [11.18, 5.35, 8.0], "O68": [6.61, 9.12, 5.47], "O69": [5.36, 10.92, 7.0], "O70": [6.27, 7.72, 11.27], "O71": [10.48, 8.63, 8.12], "O72": [1.26, 3.57, 6.27], "Zr73": [6.75, 3.14, 5.47], "Zr74": [9.7, 6.71, 8.46], "Zr75": [10.09, 10.6, 4.74], "Zr76": [8.11, 3.04, 8.47], "Zr77": [9.52, 7.8, 0.93], "Zr78": [0.22, 1.96, 2.57], "Zr79": [1.01, 1.56, 10.16], "Zr80": [1.61, 5.07, 3.0], "Zr81": [6.15, 0.06, 3.25], "Zr82": [8.96, -0.27, 1.03], "Zr83": [0.53, 1.47, 6.7], "Zr84": [10.26, 4.59, 0.39], "Zr85": [1.49, 9.95, 1.99], "Zr86": [1.77, 4.26, 8.33], "Zr87": [3.31, 3.48, 5.48], "Zr88": [4.24, 4.82, 10.97], "Zr89": [5.41, 5.53, 7.36], "Zr90": [6.99, 5.89, -0.26], "Zr91": [7.69, 8.39, 3.82], "Zr92": [8.64, 5.02, 3.35], "Zr93": [4.13, 0.97, 7.46], "Zr94": [3.44, 10.21, 9.93], "Zr95": [5.26, 5.06, 3.3], "Zr96": [5.36, 8.72, 6.94], "Zr97": [4.59, 8.38, 1.72], "Zr98": [3.38, 2.28, 2.22], "Zr99": [1.96, 7.23, 10.82], "Zr100": [10.34, 4.45, 6.24], "Zr101": [7.32, 11.15, 6.26], "Zr102": [2.62, 10.86, 4.73], "Zr103": [10.79, 7.36, 4.73], "Zr104": [9.37, 10.25, 8.75], "Zr105": [3.12, 7.51, 4.69], "Zr106": [1.57, 9.12, 7.35], "Zr107": [6.62, 9.15, 9.83], "Zr108": [5.93, 1.19, 10.98], "O109": [9.27, 9.27, 7.01]}}, "gap_in_hse06_ev": 5.15, "gap_in_r2scan_ev": 3.99, "levels": [{"charges": "+1/0", "above_valence_edge_in_hse06_ev": 1.35, "below_conduction_edge_in_hse06_ev": 3.79, "above_valence_edge_in_r2scan_ev": 0.52}, {"charges": "0/−1", "above_valence_edge_in_hse06_ev": 2.52, "below_conduction_edge_in_hse06_ev": 2.63, "above_valence_edge_in_r2scan_ev": 1.59}, {"charges": "−1/−2", "above_valence_edge_in_hse06_ev": 1.48, "below_conduction_edge_in_hse06_ev": 3.67, "above_valence_edge_in_r2scan_ev": 0.84}, {"charges": "0/−2", "above_valence_edge_in_hse06_ev": 2.0, "below_conduction_edge_in_hse06_ev": 3.15, "above_valence_edge_in_r2scan_ev": 1.21}], "vertical_levels": [{"from_charge": "+1", "to_charge": "0", "above_valence_edge_in_hse06_ev": 2.9, "below_conduction_edge_in_hse06_ev": 2.25}, {"from_charge": "0", "to_charge": "+1", "above_valence_edge_in_hse06_ev": -0.08, "below_conduction_edge_in_hse06_ev": 5.22, "notes_on_hse06": ["Here it lies within the valence band."]}, {"from_charge": "−1", "to_charge": "−2", "above_valence_edge_in_hse06_ev": 3.18, "below_conduction_edge_in_hse06_ev": 1.97}, {"from_charge": "−2", "to_charge": "−1", "above_valence_edge_in_hse06_ev": 0.25, "below_conduction_edge_in_hse06_ev": 4.9}], "u_by_charge_in_hse06_ev": {"0": 1.17, "−1": -1.04}, "states_in_hse06": [{"charge": "+1", "unpaired_electrons": 1, "carriers": "on or beside the defect", "lowest_of_the_charges_tried_at_fermi_levels": "below 1.35 eV", "formation_energy_in_hse06_ev": -0.95, "formation_energy_in_r2scan_ev": -0.32, "correction_included_in_hse06_ev": 0.15, "bonds_of_the_added_O": "O at 1.31, Zr at 2.37 Å", "O_atoms_that_moved_over_1.2_angstrom_and_may_have_moved_the_defect": 1, "new_bonds_between_anions": ["O9–O109 at 1.31 Å"], "atoms_with_most_spin": [{"atom": "O109", "spin": 0.58}, {"atom": "O9", "spin": 0.36, "from_the_added_atom_angstrom": 1.3, "bonds": "O at 1.31, Zr at 2.39, Zr at 2.53, Zr at 2.58 Å"}], "unpaired_electrons_tried_in_either_method": [1, 3], "starts": {"HSE06": 1, "r²SCAN": 23}, "largest_force_ev_per_angstrom": 0.036, "relaxed_positions_of_atoms_that_moved_over_0.15_angstrom": {"O9": [6.53, 7.31, 8.14], "O30": [9.75, 6.39, 6.38], "O64": [5.6, 5.33, 9.46], "Zr89": [5.26, 5.47, 7.3], "Zr93": [4.03, 1.07, 7.53], "Zr96": [5.15, 8.99, 6.86], "O109": [7.57, 6.89, 7.47]}}, {"charge": "0", "unpaired_electrons": 0, "carriers": "on or beside the defect", "lowest_of_the_charges_tried_at_fermi_levels": "above 1.35 eV and below 2.00 eV", "formation_energy_in_hse06_ev": 0.4, "formation_energy_in_r2scan_ev": 0.2, "bonds_of_the_added_O": "O at 1.44, Zr at 2.31, Zr at 2.31 Å", "O_atoms_that_moved_over_1.2_angstrom_and_may_have_moved_the_defect": 1, "new_bonds_between_anions": ["O9–O109 at 1.44 Å"], "other_minima": [{"uncorrected_energy_over_this_in_hse06_ev": 0.24, "unpaired_electrons": 0}], "unpaired_electrons_tried_in_either_method": [0, 2], "starts": {"HSE06": 3, "r²SCAN": 34}, "largest_force_ev_per_angstrom": 0.007, "relaxed_positions_of_atoms_that_moved_over_0.15_angstrom": {"O9": [6.34, 7.43, 8.24], "O49": [7.0, 4.16, 7.36], "Zr96": [5.23, 8.91, 6.89], "O109": [7.42, 6.74, 7.6]}}, {"charge": "−1", "unpaired_electrons": 1, "carriers": "on or beside the defect", "formation_energy_in_hse06_ev": 2.92, "formation_energy_in_r2scan_ev": 1.79, "correction_included_in_hse06_ev": 0.02, "bonds_of_the_added_O": "Zr at 2.00, Zr at 2.15, Zr at 2.17 Å", "O_atoms_that_moved_over_1.2_angstrom_and_may_have_moved_the_defect": 2, "atoms_with_most_spin": [{"atom": "O28", "spin": 0.61, "from_the_added_atom_angstrom": 3.7, "bonds": "Zr at 2.05, Zr at 2.09 Å"}, {"atom": "O61", "spin": 0.34, "from_the_added_atom_angstrom": 2.4, "bonds": "Zr at 2.08, Zr at 2.14, Zr at 2.41 Å"}], "unpaired_electrons_tried_in_either_method": [1], "starts": {"HSE06": 1, "r²SCAN": 31}, "largest_force_ev_per_angstrom": 0.023, "relaxed_positions_of_atoms_that_moved_over_0.15_angstrom": {"O4": [10.9, 6.82, 10.18], "O9": [6.39, 7.33, 7.88], "O10": [10.19, 1.76, 11.77], "O12": [7.01, 1.22, 4.71], "O16": [8.46, 7.6, 10.07], "O17": [2.28, 2.19, 8.62], "O19": [9.85, 2.91, 7.42], "O20": [8.29, 10.64, 3.54], "O22": [7.99, 10.48, 10.34], "O27": [10.42, 10.77, 10.63], "O28": [7.2, 1.96, 9.78], "O30": [9.73, 6.53, 6.42], "O31": [8.69, 5.49, 1.17], "O33": [6.07, 9.28, 2.75], "O34": [0.59, 5.57, 1.17], "O35": [10.61, 11.07, 2.54], "O40": [8.61, 4.12, 5.3], "O41": [4.52, 7.13, 6.15], "O43": [-0.87, 3.69, 2.49], "O49": [6.86, 4.26, 7.29], "O53": [8.7, -2.39, 1.63], "O58": [-0.06, 0.86, 8.37], "O59": [2.19, -0.02, 11.01], "O61": [8.27, 3.61, 10.58], "O68": [6.63, 9.48, 5.31], "O69": [5.28, 11.02, 7.07], "O70": [6.22, 7.58, 11.18], "O71": [10.51, 8.86, 8.2], "Zr74": [9.8, 6.83, 8.5], "Zr76": [8.12, 3.25, 8.48], "Zr77": [9.69, 7.33, 1.03], "Zr79": [0.87, 1.35, 10.21], "Zr82": [8.95, -0.36, 1.22], "Zr83": [0.47, 1.52, 6.53], "Zr84": [9.97, 3.81, 0.62], "Zr90": [7.11, 5.73, -0.28], "Zr91": [7.75, 8.41, 3.65], "Zr93": [3.99, 1.1, 7.58], "Zr96": [5.4, 8.83, 6.84], "Zr101": [7.22, 11.3, 6.45], "Zr104": [9.44, 10.47, 8.77], "Zr107": [6.69, 9.0, 9.78], "Zr108": [5.81, 1.06, 11.05], "O109": [8.54, 5.32, 8.89]}}, {"charge": "−2", "unpaired_electrons": 0, "lowest_of_the_charges_tried_at_fermi_levels": "above 2.00 eV", "formation_energy_in_hse06_ev": 4.4, "formation_energy_in_r2scan_ev": 2.62, "correction_included_in_hse06_ev": 0.16, "bonds_of_the_added_O": "Zr at 1.98, Zr at 2.19, Zr at 2.21 Å", "O_atoms_that_moved_over_1.2_angstrom_and_may_have_moved_the_defect": 2, "unpaired_electrons_tried_in_either_method": [0], "starts": {"HSE06": 2, "r²SCAN": 15}, "largest_force_ev_per_angstrom": 0.013, "relaxed_positions_of_atoms_that_moved_over_0.15_angstrom": {"O4": [10.88, 6.77, 10.21], "O7": [4.46, 0.69, 9.49], "O9": [6.37, 7.34, 7.89], "O10": [10.19, 1.77, 11.78], "O12": [6.96, 1.21, 4.67], "O16": [8.46, 7.55, 10.1], "O17": [2.23, 2.17, 8.57], "O20": [8.28, 10.65, 3.56], "O22": [8.0, 10.39, 10.35], "O27": [10.4, 10.78, 10.64], "O28": [7.06, 1.84, 9.61], "O30": [9.73, 6.55, 6.43], "O31": [8.7, 5.54, 1.27], "O33": [6.06, 9.29, 2.75], "O34": [0.62, 5.57, 1.19], "O35": [10.6, 11.07, 2.55], "O40": [8.59, 4.13, 5.33], "O41": [4.51, 7.12, 6.16], "O43": [-0.85, 3.7, 2.52], "O48": [7.47, 1.85, 7.03], "O49": [6.79, 4.19, 7.32], "O53": [8.7, -2.38, 1.65], "O58": [-0.08, 0.85, 8.37], "O59": [2.15, -0.04, 11.01], "O61": [8.38, 3.77, 10.58], "O68": [6.62, 9.43, 5.33], "O69": [5.28, 11.03, 7.07], "O70": [6.22, 7.57, 11.2], "O71": [10.49, 8.86, 8.22], "Zr76": [8.06, 3.19, 8.52], "Zr77": [9.67, 7.35, 1.06], "Zr79": [0.85, 1.35, 10.22], "Zr82": [8.94, -0.36, 1.22], "Zr83": [0.47, 1.53, 6.56], "Zr84": [9.98, 3.84, 0.62], "Zr90": [7.18, 5.65, -0.27], "Zr91": [7.73, 8.43, 3.68], "Zr92": [8.62, 5.04, 3.51], "Zr93": [3.97, 1.09, 7.58], "Zr100": [10.33, 4.55, 6.36], "Zr101": [7.21, 11.3, 6.41], "Zr104": [9.41, 10.46, 8.77], "Zr107": [6.67, 8.96, 9.78], "O109": [8.5, 5.33, 8.77]}}]}